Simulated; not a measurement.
{"formula": "Ni3Rh4Ir", "space_group": "C2/m", "property": "magnetic ground state among collinear orders", "method": {"name": "r²SCAN", "program": "dft", "known_error": "On metals of V to Ni other than oxides and halides in our tests, it told rightly whether a magnet has a net moment or is an antiferromagnet in 82 of 96, made strong magnets' net moments 14% too large on average, and gave moments to 13 of 22 that have no magnetic order. Its competing phases and elements may have used any of our builds. Put on one zero, their energies agreed within 0.13 meV per atom in nine of ten, but about one magnetic run in fifty ended in another state."}, "notes": ["The moments are spins alone, and a site's is that within a sphere whose radius is about 0.4 of its atom's shortest bond.", "A label such as Ni1 counts that element's sites, in the structure's order.", "The values with spin–orbit coupling rest on a further run, with no atom moved and the spins started along c. All the others leave it out.", "Moments that are too large can reverse the polarisation's sign, as they do in iron.", "In our tests r²SCAN made most magnetic metals' net moments too large, a few by over half. A weak moment can be several times too large, and even a large one may not be real."], "caution": "Some of these results are doubtful; see the notes after them.", "structure": {"cell": {"a": 8.29, "b": 3.72, "c": 7.452, "beta": 116.9}, "sites": [["Ni", "2a", 0, 0, 0], ["Ni", "4i", 0.4981, 0, 0.2474], ["Rh", "4i", 0.2475, 0, 0.3724], ["Rh", "4i", 0.253, 0, 0.8786], ["Ir", "2c", 0, 0, 0.5]], "relaxed_in": "r²SCAN", "starting_structure": "a calculated one from the Alexandria database"}, "values": {"magnetic_order": "ferromagnetic", "kind_of_order_is_decided_in_this_method": true, "net_moment_μB_per_formula_unit": 4.84, "magnetisation_T": 0.55, "site_moments_μB": {"Ni1": 0.89, "Ni2": 0.91, "Rh1": 0.39, "Rh2": 0.66, "Ir": 0.28}, "spin_polarisation_at_fermi_level_percent": -27, "with_spin_orbit": {"sizes_of_spin_moments_μB": {"Ni": 0.9, "Rh": {"from": 0.41, "to": 0.67}, "Ir": 0.27}, "net_spin_moment_μB_per_formula_unit": 4.89}, "without_it_on_the_same_k_points": {"sizes_of_spin_moments_μB": {"Ni": 0.91, "Rh": {"from": 0.41, "to": 0.68}, "Ir": 0.29}, "net_spin_moment_μB_per_formula_unit": 4.95}, "list_of_orders": [{"order": "parallel spins", "energy_meV_per_magnetic_atom": 0}, {"order": "spins opposed in none of the Rh2–Rh2 pairs at 2.61 Å, none of the Ni2–Rh1 pairs at 2.62 Å, none of the Ni1–Ni2 pairs at 2.62 Å, all of the Rh1–Rh1 pairs at 2.65 Å and none of the Ni1–Ni2 pairs at 3.68 Å (no moment on Ir)", "energy_meV_per_magnetic_atom": 14.9}, {"order": "spins opposed in all of the Rh2–Rh2 pairs at 2.61 Å, 1/3 of the Ni2–Rh1 pairs at 2.62 Å, none of the Ni1–Ni2 pairs at 2.62 Å, none of the Rh1–Rh1 pairs at 2.65 Å and all of the Ni1–Ni2 pairs at 3.68 Å (0.7 μB on Ni, 0.2 μB on Rh and no moment on Ir)", "energy_meV_per_magnetic_atom": 40}]}, "ground_state": {"method": "r²SCAN", "program": "dft", "energy_above_hull_meV_per_atom": 40}, "notes_on_the_results": {"notes": ["By their coarse meshes of k-points, the list's energies can be several meV off.", "The polarisation is averaged over about 0.1 eV, and is negative since it favours the minority spin.", "This is the lowest state found from 36 collinear starts. The list's distances and energies, per magnetic atom, are from rougher runs with fewer k-points, on the structure relaxed from parallel spins. With the two compared states relaxed and with the full k-points, the best other state lies 15.0 meV per magnetic atom higher. The list leaves out further states, from +40 up. The atoms that count as magnetic here are all of the Ni and half of the Rh."]}}